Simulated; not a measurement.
{"formula": "Sc6ZnP2", "space_group": "P-62m", "property": "magnetic ground state among collinear orders", "method": {"name": "r²SCAN", "program": "dft", "known_error": "On metals with no moment on V to Ni or in an f shell in our tests, it told rightly whether a magnet has a net moment or is an antiferromagnet in 4 of 7, gave moments to 7 of 18 that have no magnetic order, and made weak magnets' moments several times too large. Its competing phases and elements may have used any of our builds. Put on one zero, their energies agreed within 0.13 meV per atom in nine of ten, but about one magnetic run in fifty ended in another state."}, "notes": ["The moments are spins alone, and a site's is that within a sphere whose radius is about 0.4 of its atom's shortest bond.", "A label such as Sc1 counts that element's sites, in the structure's order.", "The polarisation is averaged over about 0.1 eV.", "r²SCAN can give a metal moments that are too large, or that the real one lacks, and can choose the wrong order."], "caution": "Some of these results are doubtful; see the notes after them.", "values": {"magnetic_order": "ferromagnetic", "kind_of_order_is_decided_in_this_method": true, "net_moment_μB_per_formula_unit": 6.17, "magnetisation_T": 0.41, "site_moments_μB": {"Sc1": 0.64, "Sc2": 0.5}, "spin_polarisation_at_fermi_level_percent": 54, "list_of_orders": [{"order": "parallel spins", "energy_meV_per_magnetic_atom": 0}, {"order": "parallel spins (0.3 to 0.6 μB on only 5/6 of the Sc)", "energy_meV_per_magnetic_atom": 37}, {"order": "spins opposed in 2/3 of the Sc1–Sc2 pairs at 3.07 Å, 2/3 of the Sc1–Sc1 pairs at 3.75 Å, none of the Sc2–Sc2 pairs at 3.94 Å, 2/3 at 4.71 Å and 2/3 of the Sc1–Sc1 pairs at 7.20 Å (0.2 to 0.5 μB on Sc)", "energy_meV_per_magnetic_atom": 38}]}, "structure": {"cell": {"a": 7.203, "c": 3.935}, "sites": [["Sc", "3f", 0.4161, 0, 0], ["Sc", "3g", 0.7431, 0, 0.5], ["Zn", "1a", 0, 0, 0], ["P", "2d", "1/3", "2/3", 0.5]], "relaxed_in": "r²SCAN", "starting_structure": "a calculated one from the Alexandria database"}, "ground_state": {"method": "r²SCAN", "program": "dft", "energy_above_hull_meV_per_atom": 70}, "notes_on_the_results": {"notes": ["By their coarse meshes of k-points, the list's energies can be several meV off.", "This is the lowest state found from ten collinear starts. The list's distances and energies, per Sc, are from rougher runs with fewer k-points, on the structure relaxed from parallel spins. With the two compared states relaxed and with the full k-points, the best other state (spins opposed in none of the Sc1–Sc2 pairs at 3.07 Å, none of Sc2–Sc2 at 3.94 Å, 2/3 at 4.71 Å and 2/3 of Sc1–Sc1 at 7.20 Å) lies 30 meV per Sc higher. The list leaves out further states, from +44 up.", "The best other state has relaxed into a structure that differs from the ground state's by a strain of up to 3.2% and shifts of up to 0.07 Å. A start with parallel spins that is relaxed from there reaches no clearly lower form."]}}